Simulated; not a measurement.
{"formula": "MgZr4S8", "space_group": "C2/m", "property": "Bader charges", "method": {"name": "r²SCAN, with Bader's analysis of the density", "program": "our DFT code", "known_error": "In our tests on over 100 crystals, our DFT code's and VASP's mean charges of an element differed by 0.01 e in the median, and by about 0.3 e at most, in perchlorates, where our DFT code's match a calculation with all the electrons."}, "notes": ["Sites are numbered by element in the order of the structure's list, and are given only where an element's atoms differ by 0.05 e or more.", "A Bader charge is not an oxidation state: in a salt it's usually smaller, and in an alloy it also counts how the atoms share the space.", "Our own script averages the atoms' charges, and gives any maximum of the density on a bond between two like atoms of a non-metal or metalloid to those atoms.", "Electrons between the atoms, as in an electride, count as an atom's unless the density has a maximum there."], "values": {"mean_charges_e": {"Mg": 1.71, "Zr": 2.06, "S": -1.25}, "charges_of_unlike_sites_e": {"S1": -1.29, "S2": -1.13, "S3": -1.28}, "mean_basin_volumes_Å3": {"Mg": 5.8, "Zr": 12.8, "S": 28.5}}, "structure": {"cell": {"a": 12.571, "b": 7.282, "c": 8.795, "beta": 134.94}, "sites": [["Mg", "2a", 0, 0, 0], ["Zr", "4h", 0, 0.2568, 0.5], ["Zr", "4i", 0.265, 0, 0.5256], ["S", "4i", 0.0277, 0, 0.7319], ["S", "4i", 0.4573, 0, 0.2517], ["S", "8j", 0.2112, 0.2409, 0.2547]], "relaxed_in": "r²SCAN", "starting_structure": "a calculated one from the Alexandria database"}, "ground_state": {"method": "r²SCAN", "program": "our DFT code", "energy_above_hull_meV_per_atom": 19, "magnetic_order": "none"}, "run_times": {"this_property": ["Our DFT code, r²SCAN single point with Bader charges (13 atoms, 7×7×7 k-mesh): 14 s on 16 vCPUs (AMD EPYC)."]}}